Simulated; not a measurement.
{"material": "Cd(0001) on RuO₂(110) (rutile structure)", "family": "metal films on ceramics with which they would react", "design": {"metal": "Cd(0001)", "substrate": "RuO2(110)"}, "interface": "Cd(0001) on RuO₂(110) (rutile structure)", "metal_structure": "hcp", "model": "A clean film on a clean face, at 0 K. It is strained to a common cell with at least six of its atoms to a layer, and never to a smaller one or a multiple of that, even where the two lattices match, so it usually meets the face at many different sites. The work of adhesion is the work to part them, or twice the metal's surface energy if that is less. The contact angle follows from it by the Young–Dupré equation.", "method": "r²SCAN+rVV10 with PAW at 450 eV, in the DFT code. The learned potential PET-MAD searched for the face's reconstruction and the film's placing, and DFT relaxed the lowest that it found, with the ceramic's lower half held and the film's outer layers rigid. There is no dipole correction. Each material's crystal and surface energy, and an insulator's band edges, were calculated once beforehand, and aren't among this design's timed runs.", "check_against_measurements": {"summary": "This method failed its check. On 45 pairs that would react, changes in the work of adhesion were 1.3 J/m² from those of liquid drops, mostly read at second hand, where 0.45 was allowed and predicting none gives 0.94. Under half of the large changes had the right sign. The drops' works were divided by 0.78, for temperature. A real drop lies on the products of its reaction, while this film lies on the unreacted crystal. The angle was not scored, and the height and any barrier are unchecked.", "properties": {}}, "caution": "Some of these results are doubtful; see the notes after them.", "work_of_adhesion_J_per_m2": 0.92, "work_to_part_J_per_m2": 1.47, "work_to_part_before_sides_relax_J_per_m2": 2.07, "work_to_part_by_PET_MAD_J_per_m2": 1.02, "given_back_as_sides_relax_J_per_m2": {"film": 0.13, "ceramic": 0.46}, "contact_angle_degrees": 0, "metal_surface_energy_J_per_m2": 0.46, "ceramic_surface_energy_mean_of_both_faces_J_per_m2": 1.71, "first_layer_above_highest_ceramic_atom_angstrom": 1.42, "first_layer_to_nearest_ceramic_atom": {"Cd–O": {"least_angstrom": 2.14, "mean_angstrom": 2.5, "film_atoms": 12, "film_atoms_near_the_least": 9, "near_means_within_angstrom": 0.35}, "Cd–Ru": {"least_angstrom": 2.93, "mean_angstrom": 3.15, "film_atoms": 12, "film_atoms_near_the_least": 10, "near_means_within_angstrom": 0.35}}, "in_the_top_angstrom_of_a_cell_of_the_bare_face": "1 O", "area_angstrom2": 98.0, "film_principal_strains": [0.0639, 0.006], "angle_as_laid_between_film_shortest_in_plane_bond_and_face_shortest_repeat_degrees": 31.4, "k_mesh": [4, 2, 1], "crystals": ["RuO₂ is indexed in P42/mnm, with a = 4.467 Å, c = 3.104 Å, as DFT relaxed it. It started from the Crystallography Open Database's entry 9007541, which PET-MAD relaxed first."], "structure_relaxed_by_PET_MAD": {"cell_angstrom": [[-6.317, 0.0, 0.0], [0.0, -15.519, 0.0], [0.0, 0.0, 29.517]], "elements": ["O", "O", "O", "O", "O", "Ru", "Ru", "Ru", "Ru", "Ru", "Ru", "Ru", "Ru", "Ru", "Ru", "O", "O", "O", "O", "O", "O", "O", "O", "O", "O", "O", "O", "O", "O", "O", "O", "O", "O", "O", "O", "Ru", "Ru", "Ru", "Ru", "Ru", "Ru", "Ru", "Ru", "Ru", "Ru", "O", "O", "O", "O", "O", "O", "O", "O", "O", "O", "O", "O", "O", "O", "O", "O", "O", "O", "O", "O", "Ru", "Ru", "Ru", "Ru", "Ru", "Ru", "Ru", "Ru", "Ru", "Ru", "O", "O", "O", "O", "O", "O", "O", "O", "O", "O", "O", "O", "O", "O", "O", "Cd", "Cd", "Cd", "Cd", "Cd", "Cd", "Cd", "Cd", "Cd", "Cd", "Cd", "Cd", "Cd", "Cd", "Cd", "Cd", "Cd", "Cd", "Cd", "Cd", "Cd", "Cd", "Cd", "Cd", "Cd", "Cd", "Cd", "Cd", "Cd", "Cd", "Cd", "Cd", "Cd", "Cd", "Cd", "Cd", "Cd", "Cd", "Cd", "Cd", "Cd", "Cd", "Cd", "Cd", "Cd", "Cd", "Cd", "Cd"], "positions_angstrom": [[-3.16, -12.417, 5.5], [-3.16, -9.313, 5.5], [-3.16, -6.209, 5.5], [-3.16, -3.105, 5.5], [-3.16, -0.001, 5.5], [-0.001, -12.417, 6.749], [-0.001, -9.313, 6.749], [-0.001, -6.209, 6.749], [-0.001, -3.105, 6.749], [-0.001, -0.002, 6.749], [-3.16, -10.864, 6.582], [-3.16, -7.761, 6.582], [-3.16, -4.657, 6.582], [-3.16, -1.553, 6.582], [-3.16, -13.968, 6.582], [-5.114, -10.865, 6.62], [-5.114, -7.761, 6.62], [-5.114, -4.657, 6.62], [-5.114, -1.553, 6.62], [-5.114, -13.969, 6.62], [-1.205, -10.865, 6.62], [-1.205, -7.761, 6.62], [-1.205, -4.658, 6.62], [-1.205, -1.554, 6.62], [-1.205, -13.969, 6.62], [-3.159, -12.416, 7.896], [-3.159, -9.312, 7.896], [-3.159, -6.208, 7.896], [-3.159, -3.104, 7.896], [-3.159, -0.001, 7.896], [-0.0, -12.416, 8.608], [-0.0, -9.312, 8.608], [-0.0, -6.208, 8.608], [-0.0, -3.104, 8.608], [-0.0, -0.0, 8.608], [-3.159, -12.415, 9.824], [-3.159, -9.311, 9.824], [-3.159, -6.208, 9.824], [-3.159, -3.104, 9.824], [-3.159, 0.0, 9.824], [0.0, -10.863, 9.824], [0.0, -7.76, 9.824], [0.0, -4.656, 9.824], [0.0, -1.552, 9.824], [0.0, -13.967, 9.824], [-1.929, -10.863, 9.824], [-1.929, -7.76, 9.824], [-1.929, -4.656, 9.824], [-1.929, -1.552, 9.824], [-1.929, -13.967, 9.824], [-4.388, -10.863, 9.824], [-4.388, -7.76, 9.824], [-4.388, -4.656, 9.824], [-4.388, -1.552, 9.824], [-4.388, -13.967, 9.824], [0.001, -12.413, 11.051], [0.001, -9.311, 11.056], [0.001, -6.208, 11.052], [0.001, -3.104, 11.071], [0.001, 0.002, 11.07], [-3.155, -12.413, 11.757], [-3.155, -9.312, 11.766], [-3.155, -6.209, 11.758], [-3.154, -3.098, 11.785], [-3.155, -0.009, 11.782], [0.002, -12.401, 12.96], [0.002, -9.312, 12.975], [0.002, -6.221, 12.964], [0.003, -3.096, 13.01], [0.002, -0.009, 13.012], [-3.157, -10.868, 12.985], [-3.157, -7.756, 12.986], [-3.156, -4.674, 12.976], [-3.156, -1.553, 13.011], [-3.157, -13.95, 12.969], [-5.088, -10.858, 13.024], [-5.088, -7.765, 13.027], [-5.091, -4.666, 13.041], [-5.081, -1.552, 13.045], [-5.092, -13.956, 13.037], [-1.227, -10.859, 13.028], [-1.226, -7.765, 13.031], [-1.222, -4.667, 13.045], [-1.232, -1.553, 13.049], [-1.223, -13.957, 13.04], [-3.161, -12.408, 14.239], [-3.158, -9.312, 14.351], [-3.162, -6.219, 14.233], [-3.157, -3.165, 14.44], [-3.159, 0.071, 14.427], [-6.32, -17.034, 15.771], [-9.472, -17.033, 16.127], [-7.751, -19.628, 15.654], [-6.315, -22.209, 16.0], [-11.203, -19.626, 15.652], [-9.47, -22.124, 16.34], [-7.752, -24.829, 15.762], [-6.311, -27.424, 16.006], [-11.194, -24.822, 15.769], [-9.47, -27.441, 16.337], [-7.758, -29.973, 15.633], [-11.198, -29.98, 15.628], [-7.837, -16.105, 18.468], [-11.102, -16.106, 18.47], [-9.47, -18.699, 18.557], [-7.843, -21.183, 18.589], [-6.31, -18.641, 18.567], [-11.099, -21.184, 18.591], [-9.467, -23.94, 18.541], [-7.845, -26.431, 18.571], [-6.308, -23.824, 18.62], [-11.096, -26.432, 18.572], [-9.467, -29.188, 18.599], [-6.307, -29.06, 18.623], [-6.306, -17.002, 21.232], [-9.465, -17.002, 21.232], [-7.885, -19.589, 21.232], [-6.306, -22.175, 21.232], [-11.044, -19.589, 21.232], [-9.465, -22.175, 21.232], [-7.885, -24.762, 21.232], [-6.306, -27.348, 21.232], [-11.044, -24.762, 21.232], [-9.465, -27.348, 21.232], [-7.885, -29.934, 21.232], [-11.044, -29.934, 21.232], [-7.885, -16.14, 24.017], [-11.044, -16.14, 24.017], [-9.465, -18.726, 24.017], [-7.885, -21.313, 24.017], [-6.306, -18.726, 24.017], [-11.044, -21.313, 24.017], [-9.465, -23.899, 24.017], [-7.885, -26.486, 24.017], [-6.306, -23.899, 24.017], [-11.044, -26.486, 24.017], [-9.465, -29.072, 24.017], [-6.306, -29.072, 24.017]]}, "structure_relaxed_by_DFT": {"cell_angstrom": [[-6.317, 0.0, 0.0], [0.0, -15.519, 0.0], [0.0, 0.0, 29.517]], "elements": ["O", "O", "O", "O", "O", "Ru", "Ru", "Ru", "Ru", "Ru", "Ru", "Ru", "Ru", "Ru", "Ru", "O", "O", "O", "O", "O", "O", "O", "O", "O", "O", "O", "O", "O", "O", "O", "O", "O", "O", "O", "O", "Ru", "Ru", "Ru", "Ru", "Ru", "Ru", "Ru", "Ru", "Ru", "Ru", "O", "O", "O", "O", "O", "O", "O", "O", "O", "O", "O", "O", "O", "O", "O", "O", "O", "O", "O", "O", "Ru", "Ru", "Ru", "Ru", "Ru", "Ru", "Ru", "Ru", "Ru", "Ru", "O", "O", "O", "O", "O", "O", "O", "O", "O", "O", "O", "O", "O", "O", "O", "Cd", "Cd", "Cd", "Cd", "Cd", "Cd", "Cd", "Cd", "Cd", "Cd", "Cd", "Cd", "Cd", "Cd", "Cd", "Cd", "Cd", "Cd", "Cd", "Cd", "Cd", "Cd", "Cd", "Cd", "Cd", "Cd", "Cd", "Cd", "Cd", "Cd", "Cd", "Cd", "Cd", "Cd", "Cd", "Cd", "Cd", "Cd", "Cd", "Cd", "Cd", "Cd", "Cd", "Cd", "Cd", "Cd", "Cd", "Cd"], "positions_angstrom": [[-3.16, -12.417, 5.5], [-3.16, -9.313, 5.5], [-3.16, -6.209, 5.5], [-3.16, -3.105, 5.5], [-3.16, -0.001, 5.5], [-0.001, -12.417, 6.749], [-0.001, -9.313, 6.749], [-0.001, -6.209, 6.749], [-0.001, -3.105, 6.749], [-0.001, -0.002, 6.749], [-3.16, -10.864, 6.582], [-3.16, -7.761, 6.582], [-3.16, -4.657, 6.582], [-3.16, -1.553, 6.582], [-3.16, -13.968, 6.582], [-5.114, -10.865, 6.62], [-5.114, -7.761, 6.62], [-5.114, -4.657, 6.62], [-5.114, -1.553, 6.62], [-5.114, -13.969, 6.62], [-1.205, -10.865, 6.62], [-1.205, -7.761, 6.62], [-1.205, -4.658, 6.62], [-1.205, -1.554, 6.62], [-1.205, -13.969, 6.62], [-3.159, -12.416, 7.896], [-3.159, -9.312, 7.896], [-3.159, -6.208, 7.896], [-3.159, -3.104, 7.896], [-3.159, -0.001, 7.896], [-0.0, -12.416, 8.608], [-0.0, -9.312, 8.608], [-0.0, -6.208, 8.608], [-0.0, -3.104, 8.608], [-0.0, -0.0, 8.608], [-3.159, -12.415, 9.824], [-3.159, -9.311, 9.824], [-3.159, -6.208, 9.824], [-3.159, -3.104, 9.824], [-3.159, 0.0, 9.824], [0.0, -10.863, 9.824], [0.0, -7.76, 9.824], [0.0, -4.656, 9.824], [0.0, -1.552, 9.824], [0.0, -13.967, 9.824], [-1.929, -10.863, 9.824], [-1.929, -7.76, 9.824], [-1.929, -4.656, 9.824], [-1.929, -1.552, 9.824], [-1.929, -13.967, 9.824], [-4.388, -10.863, 9.824], [-4.388, -7.76, 9.824], [-4.388, -4.656, 9.824], [-4.388, -1.552, 9.824], [-4.388, -13.967, 9.824], [0.0, -12.414, 11.051], [-0.0, -9.311, 11.049], [0.0, -6.21, 11.051], [-0.0, -3.102, 11.053], [-0.0, -0.001, 11.054], [-3.158, -12.414, 11.732], [-3.157, -9.31, 11.734], [-3.157, -6.208, 11.731], [-3.158, -3.095, 11.75], [-3.158, -0.007, 11.749], [0.001, -12.399, 12.984], [0.002, -9.311, 12.977], [0.002, -6.22, 12.992], [0.0, -3.083, 12.991], [0.0, -0.018, 13.0], [-3.157, -10.862, 12.958], [-3.157, -7.76, 12.957], [-3.157, -4.664, 12.943], [-3.158, -1.55, 12.973], [-3.157, -13.958, 12.943], [-5.08, -10.858, 13.01], [-5.082, -7.763, 13.014], [-5.089, -4.655, 13.026], [-5.068, -1.551, 13.025], [-5.09, -13.965, 13.029], [-1.234, -10.858, 13.012], [-1.233, -7.763, 13.015], [-1.226, -4.655, 13.028], [-1.249, -1.551, 13.027], [-1.225, -13.964, 13.03], [-3.159, -12.411, 14.176], [-3.157, -9.307, 14.308], [-3.158, -6.215, 14.17], [-3.158, -3.155, 14.402], [-3.158, 0.053, 14.37], [-6.314, -17.064, 15.732], [-9.474, -17.048, 16.103], [-7.738, -19.666, 15.564], [-6.314, -22.221, 15.887], [-11.214, -19.672, 15.552], [-9.467, -22.165, 16.266], [-7.738, -24.837, 15.717], [-6.312, -27.435, 15.917], [-11.205, -24.836, 15.721], [-9.466, -27.41, 16.254], [-7.74, -30.0, 15.577], [-11.21, -29.998, 15.569], [-7.849, -16.095, 18.405], [-11.087, -16.093, 18.403], [-9.467, -18.724, 18.509], [-7.839, -21.194, 18.484], [-6.307, -18.642, 18.564], [-11.098, -21.193, 18.48], [-9.468, -23.923, 18.502], [-7.84, -26.426, 18.471], [-6.308, -23.814, 18.544], [-11.094, -26.427, 18.469], [-9.466, -29.15, 18.512], [-6.307, -29.059, 18.572], [-6.307, -16.999, 21.113], [-9.466, -16.999, 21.113], [-7.886, -19.586, 21.113], [-6.307, -22.172, 21.113], [-11.045, -19.586, 21.113], [-9.466, -22.172, 21.113], [-7.886, -24.758, 21.113], [-6.307, -27.345, 21.113], [-11.045, -24.758, 21.113], [-9.466, -27.345, 21.113], [-7.886, -29.931, 21.113], [-11.045, -29.931, 21.113], [-7.886, -16.137, 23.898], [-11.045, -16.137, 23.898], [-9.466, -18.723, 23.898], [-7.886, -21.31, 23.898], [-6.307, -18.723, 23.898], [-11.045, -21.31, 23.898], [-9.466, -23.896, 23.898], [-7.886, -26.483, 23.898], [-6.307, -23.896, 23.898], [-11.045, -26.483, 23.898], [-9.466, -29.069, 23.898], [-6.307, -29.069, 23.898]]}, "work_of_adhesion_is_capped": "The calculated work to part is larger than the metal's own work of cohesion, so the work of adhesion is the latter. The work to part is the interface's, and a margin of under about 0.1 J/m² doesn't settle which would break first.", "notes_on_the_results": {"known_limit": "The work to part is the strained film's, while the metal's surface energy is the unstrained one. The contact angle, the cap on the work of adhesion and any interface energy therefore mix the two, and may be biased where the strain changes the film's area by over 5%, as it does in this cell. The size of that bias wasn't calculated. There is no Hubbard U, and no spin unless the metal is a magnet, so the oxide's metal ions at the cut face may be poorly described. ", "warnings": ["The ceramic's top, from which the height is taken, is at its highest O, and 0.22 Å above the bare face's. Of the atoms in its outer 1 Å, 3 of 5 O have risen by 0.12 to 0.24 Å. The rest have kept their heights within 0.1 Å.", "By PET-MAD's energies of known phases, these two would react, by 0.31 eV an atom. This is their contact before any new phase has grown."]}, "run_times": ["search of a film's placings with PET-MAD (138 atoms): 148 s on 16 vCPUs (AMD EPYC).", "r²SCAN+rVV10 relaxation of a slab, 5 runs (48 to 138 atoms): 29 to 898 s each on 16 vCPUs (AMD EPYC, Intel Xeon)."]}